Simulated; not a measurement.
{"formula": "GdI2Cl", "space_group": "C2/m", "property": "effective masses", "method": {"name": "r²SCAN+rVV10 without spin–orbit coupling or phonons, as the bare bands' conductivity masses, averaged over each edge's carriers at 300 K", "program": "The DFT code and BoltzTraP2 26.3.1"}, "notes": ["The layers lie in the ab plane.", "A carrier's mass is the harmonic mean over directions.", "The distance to the next band is the least at one k-point, among the states within 0.1 eV of the edge.", "Spin–orbit coupling on its heavy atoms can change the masses markedly.", "The moments are held in their order, which a real crystal may have lost at 300 K. Another order, even of nearly the same energy, can halve or double a heavy mass.", "Values are capped at 50 mₑ. A heavier mass is only rough, and the interpolation's noise can make it far too light.", "Coordinates of k are in the reciprocal axes of the conventional cell.", "The remaining notes are on the crystal's structure and ground state.", "The gap of a halide in r²SCAN+rVV10 is typically 25 to 35% too narrow, by our tests.", "With spin–orbit coupling a gap in r²SCAN+rVV10 is usually too narrow, so it needn't be nearer the real one than the gap without.", "r²SCAN+rVV10 can choose the wrong magnetic order, or give one to a crystal that really has none."], "caution": "Some of these results are doubtful; see the notes after them.", "values": {"electron_mass_mₑ": "over 50", "electron_masses_by_direction_mₑ": {"along b": "over 50", "at 4° from a": "over 50", "at 4° from the normal to the ab plane": "over 50"}, "electron_mass_within_layers_mₑ": "over 50", "electron_density_of_states_mass_mₑ": 40, "effective_density_of_conduction_states_at_300_K_per_cm3": 6.4e+21, "conduction_bottom_at": "zone-boundary point k = (0, 1, 0.5)", "distance_to_the_next_conduction_band_of_its_spin_eV": 0.02, "hole_mass_mₑ": 1.3, "hole_masses_by_direction_mₑ": {"along [101]": 0.64, "along b": 2.3, "at 3° from [10−1]": 2.9}, "hole_mass_within_layers_mₑ": 1.6, "hole_density_of_states_mass_mₑ": 1.4, "effective_density_of_valence_states_at_300_K_per_cm3": 4.3e+19, "valence_top_at": "zone-boundary point k = (0, 1, 0)", "distance_to_the_next_valence_band_of_its_spin_eV": 0.35}, "structure": {"cell": {"a": 7.574, "b": 12.484, "c": 7.29, "beta": 108.85}, "sites": [["Gd", "4g", 0, 0.1612, 0], ["I", "8j", 0.2492, 0.168, 0.745], ["Cl", "4i", 0.1926, 0, 0.2158]], "relaxed_in": "r²SCAN+rVV10", "starting_structure": "a calculated one, made by putting other elements into a structure from the Materials Project or the Crystallography Open Database and relaxing it with the learned potential PET-OMat"}, "ground_state": {"method": "r²SCAN+rVV10", "program": "dft", "energy_above_hull_meV_per_atom": 38, "magnetic_order": "antiferromagnetic"}, "notes_on_the_results": {"notes": ["Electrons, whose edge lies at the zone-boundary point k = (0, 1, 0.5): 310 mₑ along b, 330 at 4° from a and 770 at 4° from the normal to the ab plane, with a harmonic mean of 390. Within the layers the mass runs from 310 mₑ along b to 330 along a, with a harmonic mean of 320. Their density-of-states mass, with all bands and valleys, is 40.3 mₑ. At the edge's own wavevector, the next band of its spin lies 0.05 eV higher. Among the states within 0.1 eV of the edge, that vertical distance falls to about 0.02 eV.", "HSE06 puts the conduction bottom at zone-boundary point k = (0.5, 0.5, −0.5), so the electrons' masses may differ from these.", "The conduction bottom is probably gadolinium's empty 4f level, as it chiefly was in 161 of the 162 similar crystals with such heavy electrons whose edges we analysed. The electrons' masses then depend strongly on where that level falls, and in one repeat a second code's was nearly three times as heavy."], "on_the_method": {"known_error": "We have no test on magnets or on bands as narrow as its electrons', whose masses depend strongly on the functional, and whose real carriers often hop as small polarons."}}, "run_times": {"this_property": ["r²SCAN+rVV10 single point with band energies, 5 runs (8 atoms, 5×5×5 k-mesh, spin-polarised): from 32 s (bands at 295 k-points) to 46 s (bands at 217 k-points) on 16 vCPUs, summing to 3.1 min.", "BoltzTraP2, band interpolation and Boltzmann transport (8 atoms, 18 bands, 527 irreducible k-points): 12 s on 4 vCPUs (AMD EPYC).", "Together these used 51 vCPU-minutes."]}}